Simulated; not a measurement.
{"material": "Fm-3m SrF₂(111) on Im-3m W(110)", "what": "A dielectric film's permittivity, and the inverse capacitance of its ideal interface, calculated in r²SCAN+rVV10", "check_against_measurements": "The interface capacitance from this method failed its check against measurements, so it is only an ideal, abrupt interface's and shouldn't be taken for a real device's. On six measured capacitors it did worse than guessing, being about 60 m²/F too low for two of amorphous Al₂O₃, for which sapphire stood in, and from 7 too low to 9 too high for the others. The permittivities were far better than guessing, but also missed the bars that were set beforehand: the static one through a few crystals with soft modes, and the electronic one narrowly.", "cell": {"method": "Both lattices are from r²SCAN+rVV10 in VASP, and the electrode is strained to fit the film. This is the pair's smallest fit, whose faces needn't be those that would grow. The learned potential PET-MAD, with D3's dispersion, relaxed 32 placings and chose the endings and how the two lie. r²SCAN+rVV10 in our DFT code then relaxed the stack to 0.01 eV/Å, within any symmetry that it nearly had, and with the electrode's last 3 Å held where that potential left it. The DFT runs have no spin. It wasn't searched for unstable modes, and nothing tests whether the two would react.", "film": {"bulk_lattice_lengths_A": [5.774, 5.774, 5.774], "atoms": 84, "thickness_between_outer_atoms_A": 21.9, "plane_at_the_interface_before_relaxing": "4 F"}, "electrode": {"bulk_lattice_lengths_A": [3.159, 3.159, 3.159], "atoms": 40, "thickness_between_outer_atoms_A": 8.9, "plane_at_the_interface_before_relaxing": "8 W", "strain_in_the_plane": "+3.9% and −1.6%"}, "shortest_distance_across": "2.15 Å, from the electrode's W to the film's F"}, "definitions": "The permittivity is along the film's normal. For a film of thickness t, 1/C per area is t/(ε ε₀) plus this one interface's inverse capacitance, and a capacitor's other interface adds its own. t counts from where the film would begin if all its atoms had the density of its middle, and each Å by which that plane is moved into the film adds 11.29/ε m²/F. A negative value only means that the film acts thinner than t. The added oxide thickness is the same quantity in Å of SiO₂. The electrode's imperfect screening is included. A small part of that, the Fermi level's rise within its bands, was worked out from its levels outside the program. Here t counts from 1.61 Å above the electrode's highest atom. Our DFT code's own output counts t from the input's dielectric_boundary, midway between the two sides, and lacks that small part, so it prints another value.", "with_relaxed_ions": {"method": "r²SCAN+rVV10, on 4×3 k-points with 0.15 eV of Gaussian smearing. A charged sheet over the film draws in 3×10¹² electrons per cm², and the values come from a straight line through the potential's change in the film. The ions relax in its field, at 0 K, with the film free along its normal and in shear but clamped in its plane. Constant forces cancel those that the first relaxation left.", "program": "Our DFT code (PAW, 500 eV)", "known_error": "The permittivity was a median of 4% from measurements at room temperature, on 39 crystals, but four of the five measured above 30 came out 18 to 110% too high. The inverse capacitance failed its check, and in trials on about 40 stacks a thicker film, a tighter relaxation or an electrode's finer k-mesh moved it by up to 0.8 m²/F, but for one that then fell into another structure.", "errors_from_the_lines_bend_and_any_leak_alone": {"permittivity": 0.01, "inverse_capacitance_m2_per_F": 0.04}, "static_permittivity": 6.39, "inverse_interface_capacitance_m2_per_F": -2.5, "added_oxide_thickness_A": -0.9}, "with_frozen_ions": {"method": "r²SCAN+rVV10, on 4×3 k-points with 0.15 eV of Gaussian smearing. A charged sheet over the film draws in 3×10¹² electrons per cm², and the values come from a straight line through the potential's change in the film. The ions are frozen.", "program": "Our DFT code (PAW, 500 eV)", "known_error": "The permittivity was 5% too high on average, against 36 measured crystals. This inverse capacitance wasn't compared with measurements. A k-mesh twice as fine moved it by up to 0.3 m²/F on ten electrodes. VASP repeated it within 0.5 on five of the six stacks that had a value in both codes.", "errors_from_the_lines_bend_and_any_leak_alone": {"permittivity": 0.001, "inverse_capacitance_m2_per_F": 0.03}, "electronic_permittivity": 2.18, "inverse_interface_capacitance_m2_per_F": 0.1, "added_oxide_thickness_A": 0.0}, "bulk_crystal": {"method": "The dielectric response of the film's bulk crystal in r²SCAN+rVV10, along the film's normal, at 0 K and in a fixed cell", "program": "our DFT code", "known_error": "Against measurements, the electronic value was 5% too high on average (41 crystals). The static one was a median of 5% off (43), but up to 60% too high where a mode is soft, and over three times too high in rutile.", "pressure_at_this_lattice_GPa": -0.4, "static_permittivity": 6.49, "electronic_permittivity": 2.18}, "structure": {"about": "As relaxed above. The first 84 atoms are the film's.", "cell_in_the_plane_A": [[0.0, 7.072], [-8.165, 0.0]], "symbols": "F Sr F F Sr F F Sr F F Sr F F Sr F F Sr F F Sr F F Sr F F Sr F F Sr F F Sr F F Sr F F Sr F F Sr F F Sr F F Sr F F Sr F F Sr F F Sr F F Sr F F Sr F F Sr F F Sr F F Sr F F Sr F F Sr F F Sr F F Sr F W W W W W W W W W W W W W W W W W W W W W W W W W W W W W W W W W W W W W W W W", "positions_A": "-4.12 2.37 38.88; -4.12 7.09 38.08; -2.08 1.19 37.24; -4.12 0.01 35.61; -2.08 1.19 34.77; -4.12 2.37 33.94; -2.08 1.19 32.27; -4.12 2.37 31.44; -4.12 0.01 30.61; -4.12 2.37 28.95; -4.12 0.01 28.12; -2.08 1.19 27.29; -4.12 0.01 25.63; -2.08 1.19 24.80; -4.12 2.37 23.97; -2.08 1.19 22.30; -4.13 2.36 21.47; -4.10 -0.03 20.63; -4.27 2.27 18.99; -4.05 -0.04 18.15; -2.09 1.21 17.70; -6.16 5.91 38.88; -6.16 3.55 38.08; -4.12 4.73 37.24; -6.16 3.55 35.61; -4.12 4.73 34.77; -6.16 5.91 33.94; -4.12 4.73 32.27; -6.16 5.91 31.44; -6.16 3.55 30.61; -6.16 5.91 28.95; -6.16 3.55 28.12; -4.12 4.73 27.29; -6.16 3.55 25.63; -4.12 4.73 24.79; -6.16 5.91 23.96; -4.11 4.73 22.31; -6.16 5.93 21.47; -6.15 3.60 20.66; -6.21 6.01 18.93; -6.13 3.61 18.19; -4.07 4.69 17.63; -8.20 2.37 38.88; -8.20 7.09 38.08; -6.16 1.19 37.24; -8.20 0.01 35.61; -6.16 1.19 34.77; -0.04 2.37 33.94; -6.16 1.19 32.27; -8.20 2.37 31.44; -0.04 0.01 30.61; -8.20 2.37 28.95; -0.04 0.02 28.12; -6.16 1.19 27.29; -0.03 0.02 25.63; -6.16 1.20 24.80; -8.20 2.37 23.98; -6.16 1.20 22.30; -8.20 2.38 21.49; -0.03 7.10 20.64; -8.14 2.42 19.04; -0.07 7.12 18.14; -6.60 1.49 16.99; -2.08 5.91 38.88; -2.08 3.55 38.08; -8.20 4.73 37.24; -2.08 3.55 35.61; -0.04 4.73 34.77; -2.08 5.91 33.94; -0.04 4.73 32.27; -2.08 5.91 31.44; -2.08 3.55 30.61; -2.08 5.91 28.95; -2.08 3.55 28.12; -0.04 4.73 27.29; -2.08 3.55 25.63; -0.03 4.73 24.80; -2.07 5.91 23.97; -0.04 4.73 22.30; -2.07 5.90 21.48; -2.10 3.53 20.64; -1.96 5.84 18.99; -2.07 3.52 18.17; -8.10 4.57 17.07; -0.74 6.98 6.00; -2.28 0.36 8.12; -0.74 6.99 10.35; -2.28 0.35 12.54; -0.78 7.02 14.64; -1.77 2.56 6.00; -3.30 3.01 8.12; -1.76 2.57 10.35; -3.30 3.01 12.55; -1.78 2.57 14.67; -2.79 5.21 6.00; -4.32 5.66 8.12; -2.79 5.22 10.34; -4.32 5.65 12.55; -2.81 5.23 14.69; -3.81 0.79 6.00; -5.34 1.24 8.12; -3.82 0.80 10.34; -5.35 1.24 12.57; -3.79 0.79 14.65; -4.83 3.44 6.00; -6.36 3.89 8.12; -4.84 3.45 10.35; -6.37 3.87 12.59; -4.80 3.44 14.68; -5.85 6.10 6.00; -7.38 6.54 8.12; -5.86 6.10 10.35; -7.38 6.54 12.58; -5.83 6.07 14.67; -6.87 1.68 6.00; -0.24 2.12 8.12; -6.88 1.68 10.35; -0.23 2.15 12.58; -6.85 1.65 14.86; -7.89 4.33 6.00; -1.26 4.78 8.12; -7.89 4.34 10.35; -1.25 4.77 12.57; -7.92 4.36 14.88"}, "run_times": ["structure search with the learned potential PET-MAD and D3 (124 atoms): 159 s on 16 vCPUs (AMD EPYC).", "r²SCAN+rVV10 relaxation of the stack in our DFT code (124 atoms): 638 s on 16 vCPUs (AMD EPYC).", "r²SCAN+rVV10 gating of the stack with frozen ions in our DFT code (124 atoms): 687 s on 16 vCPUs (AMD EPYC).", "r²SCAN+rVV10 gating of the stack with relaxed ions in our DFT code (124 atoms): 1,436 s on 32 vCPUs (AMD EPYC).", "r²SCAN+rVV10 dielectric response of the bulk crystal in our DFT code (3 atoms): 11 s on 16 vCPUs (AMD EPYC)."]}